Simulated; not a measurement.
{"formula": "TiCrC", "space_group": "P-62m", "property": "magnetic moments under pressure", "method": {"name": "r²SCAN, from cells of slightly less and more volume with the shape and atoms relaxed, at 0 K", "program": "dft", "known_error": "In our tests of r²SCAN on three strongly magnetic metals, the net moment's fall with pressure was within 12% of the measured one in two of them, but three times too small in YFe₂, and in 29 crystals whose d ln m/d ln V was 1 or more, another meta-GGA found no magnetic order in half, and typically differed by a factor of two in the rest."}, "notes": ["r²SCAN can give V, Cr or Mn moments that are too large, or that the real metal lacks, and may then make it far too soft. In one test, on ten metals in which a third or more of the atoms were of those elements and had at least 1 μB, three bulk moduli were 24 to 43% below the measured ones, and the rest within 18%.", "The remaining notes are on the crystal's structure and ground state.", "r²SCAN can give a metal moments that are too large, or that the real one lacks, and can choose the wrong order."], "values": {"log_moment_slope_with_log_volume": 1.86, "hydrostatic_bulk_modulus_GPa": 253}, "structure": {"cell": {"a": 5.886, "c": 3.047}, "sites": [["Ti", "3f", 0.4095, 0, 0], ["Cr", "3g", 0.7516, 0, 0.5], ["C", "1a", 0, 0, 0], ["C", "2d", "1/3", "2/3", 0.5]], "relaxed_in": "r²SCAN", "starting_structure": "a guess, made by putting other elements into a known structure and scaling its cell"}, "ground_state": {"method": "r²SCAN", "program": "dft", "energy_above_hull_meV_per_atom": 300, "magnetic_order": "ferromagnetic"}, "notes_on_the_results": {"notes": ["With 2% less and more volume (steps of 0.02 in ln V), and the shape and atoms relaxed, in the same magnetic order, the pressure changes by +5.30 and −4.84 GPa, which is a bulk modulus of 253 GPa. Each 1% of volume changes a by 0.33% and c by 0.35%.", "The integral of the spin density's size, which is 0.66 μB per atom, changes by −3.61% when squeezed and by +3.84% when stretched, so d ln m/d ln V is 1.86. The net moment changes by −0.012 and +0.011 μB per formula unit."]}, "run_times": {"this_property": ["r²SCAN relaxation in a fixed cell, 5 runs (9 atoms, 1,296 k-points, spin-polarised): from 15 s (1 step) to 31 s (4 steps) on 16 vCPUs (AMD EPYC), summing to 1.8 min."]}}